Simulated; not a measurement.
{"formula": "Sr3Ti5O12", "space_group": "C2/c", "property": "relaxed structure and formation energy", "method": {"name": "r²SCAN+U (U = 1.4 eV on Ti)", "program": "dft", "known_error": "On oxides and halides with a U in our tests, it missed measured formation enthalpies by 0.03 eV per atom and volumes by 1% on average. Its competing phases and elements may have used any of our builds. Put on one zero, their energies agreed within 0.13 meV per atom in nine of ten, but about one magnetic run in fifty ended in another state."}, "notes": ["A learned potential took the relaxation's first steps, and DFT finished it. No distortion of lower symmetry was looked for, except any that an order of spins or orbitals brings, so the crystal may be unstable against one.", "The hull is built from a list of measured and predicted phases of these elements, in the same method. Most of those were relaxed by a learned potential and then loosely by DFT, which in a few left the potential's cell as it was.", "The energies of the metals with a U, and of O₂, F₂ and Cl₂, each have a shift that is fitted to measured formation enthalpies.", "A label such as Sr1 counts that element's sites, in the structure's order.", "The formation energy is relative to fcc Sr (ferromagnetic in r²SCAN, unlike the real metal; the moments lower that metal by about 8 meV per Sr atom), Ti's fitted energy and O₂'s fitted energy.", "Our list of phases has no other structure of this formula, so none was compared.", "In our tests on six oxides and oxyhalides of Ti or V with one d electron, the gap in r²SCAN with a U was 0.1 to 0.7 eV too narrow in three, but about 0.8 too wide in the three whose measured gaps are only 0.1 to 0.2 eV.", "r²SCAN+U can choose the wrong magnetic order, or give one to a crystal that really has none.", "A U can give moments to a compound with one d electron that really has none, as it does the metal SrVO₃, and VO₂, whose ions really pair.", "With a U, an order of the d orbitals can distort a crystal far more than it really does."], "caution": "Some of these results are doubtful; see the notes after them.", "structure": {"cell": {"a": 12.89, "b": 18.274, "c": 11.15, "beta": 125.16}, "sites": [["Sr", "4e", 0, 0.1251, 0.25], ["Sr", "4e", 0, 0.6257, 0.25], ["Sr", "8f", 0.0619, 0.3129, 0.1245], ["Sr", "8f", 0.1862, 0.0627, 0.8742], ["Ti", "4a", 0, 0, 0], ["Ti", "4b", 0, 0.5, 0], ["Ti", "4c", 0.25, 0.25, 0], ["Ti", "4d", 0.25, 0.25, 0.5], ["Ti", "8f", 0.0639, 0.1877, 0.6249], ["Ti", "8f", 0.1877, 0.4384, 0.3736], ["Ti", "8f", 0.2494, 0.1258, 0.2487], ["O", "8f", 0.0098, 0.094, 0.613], ["O", "8f", 0.0561, 0.2552, 0.916], ["O", "8f", 0.0892, 0.4009, 0.605], ["O", "8f", 0.0981, 0.21, 0.4883], ["O", "8f", 0.1105, 0.4939, 0.9166], ["O", "8f", 0.1356, 0.0519, 0.1979], ["O", "8f", 0.1361, 0.4443, 0.1809], ["O", "8f", 0.1428, 0.0408, 0.4911], ["O", "8f", 0.1467, 0.3449, 0.3856], ["O", "8f", 0.1858, 0.1985, 0.3002], ["O", "8f", 0.205, 0.192, 0.8129], ["O", "8f", 0.2343, 0.3459, 0.8996]], "relaxed_in": "r²SCAN+U (U = 1.4 eV on Ti)", "before_relaxation": {"source": "a calculated one from the Alexandria database", "space_group": "Ia-3d", "cell": {"a": 12.959}, "sites": [["Sr", "24c", 0.125, 0, 0.25], ["Ti", "16a", 0, 0, 0], ["Ti", "24d", 0.375, 0, 0.25], ["O", "96h", 0.0353, 0.0452, 0.648]]}}, "values": {"formation_energy_eV_per_atom": -3.349, "energy_above_hull_meV_per_atom": 31, "band_gap_eV": 1.47, "gap_is_direct": false, "least_direct_gap_eV": 1.52, "density_g_per_cm3": 4.29, "volume_Å3_per_atom": 13.42, "magnetic_order": "antiferromagnetic", "kind_of_order_is_decided_in_this_method": false, "net_moment_μB_per_formula_unit": 0.0, "dimensions_of_bonding": 3, "is_polar": false, "nearest_neighbours_Å": {"Ti–O": 1.82, "Sr–O": 2.51}, "neighbours": {"Sr1, Sr2, Sr3 and Sr4": "8 O at 2.51 to 2.70 Å", "Ti1, Ti2, Ti3 and Ti4": "6 O at 2.02 to 2.11 Å [TiO₆ octahedron]", "Ti5, Ti6 and Ti7": "4 O at 1.82 to 1.86 Å [TiO₄ tetrahedron, angles 102 to 114°]", "O1, O2, O3, O5, O6, O9, O10 and O11": "2 Ti (1 at 1.82 to 1.83 and 1 at 2.09 to 2.11 Å) (133 to 135° apart) and 2 Sr at 2.51 to 2.69 Å", "O4, O7, O8 and O12": "2 Ti at 1.84 to 2.04 Å (135° apart) and 2 Sr at 2.52 to 2.70 Å"}, "shortest_distances_of_other_pairs_Å": {"Sr–Ti": 3.22, "Ti–Ti": 3.58, "Sr–Sr": 3.93}, "lowest_mixture_of_other_formulas": [{"formula": "SrTiO3", "space_group": "I4/mcm", "share_of_atoms": 0.75, "formation_energy_eV_per_atom": -3.459, "structure_is_from": "the Materials Project"}, {"formula": "Ti2O3", "space_group": "Immm", "share_of_atoms": 0.25, "formation_energy_eV_per_atom": -3.146, "structure_is_from": "OQMD"}], "energy_above_that_mixture_meV_per_atom": 31}, "notes_on_the_results": {"notes": ["The lowest orders that were compared lie within 1 meV per magnetic atom of each other, so in this method the crystal would order only below about 10 K, if at all, unless other pairs of spins couple more strongly.", "The crystal's structure is within 0.1 Å of space group Ia-3d.", "The crystal's relaxation began in space group Ia-3d with 80 atoms in the primitive cell, and didn't keep that symmetry.", "Through its 8 O, each Sr shares edges with 4 Sr and 6 Ti, and corners with 4 Ti. Through its 4 to 6 O, each Ti shares edges with 2 to 6 Sr, and corners with 0 to 4 Sr and 4 to 6 Ti (Ti–O–Ti 133 to 135°).", "The magnetic order is undecided, since the lowest states are too close to rank with confidence.", "Occupations of the d shells' natural orbitals, out of 1 for each spin, with U = 1.4 eV on Ti: Ti3, majority 0.96, 0.24, 0.19, 0.11 × 2 and minority 0.21, 0.19, 0.10 × 2, 0.07; Ti1, majority 0.96, 0.23, 0.20, 0.11 × 2 and minority 0.21, 0.19, 0.10, 0.09, 0.07; Ti4, majority 0.96, 0.24, 0.19, 0.11 × 2 and minority 0.22, 0.19, 0.10 × 2, 0.07; Ti2, majority 0.96, 0.24, 0.19, 0.11 × 2 and minority 0.21, 0.19, 0.10, 0.09, 0.07. Other sites are left out.", "The electrons with a U may settle in several states, and this is the lowest that a search found in this cell. The orbitals with a U have less symmetry than the starting structure, and the atoms were free to follow.", "The band gap is indirect, from the zone-boundary point k = (0, 1, 0.5) to Γ. The least direct gap lies at a point near k = (0, 0.51, 0.17). Here k is in the reciprocal axes of the conventional cell."]}, "run_times": {"relaxation_and_ground_state": ["The learned potential PET-MAD, first guess at the structure, which DFT may not use (80 atoms): 14 s on 4 vCPUs (AMD EPYC).", "r²SCAN+U single point, 9 runs (spin-polarised): from 47 s (80 atoms, 2×2×2 k-mesh) to 6.1 min (160 atoms, 4 k-points, light settings) on 4 vCPUs, summing to 30 min.", "r²SCAN+U single point, 7 runs (spin-polarised): from 80 s to 2.8 min (both of those: 160 atoms, 4 k-points, light settings) on 16 vCPUs, summing to 13 min.", "r²SCAN+U search for the lowest filling of the orbitals (80 atoms, 2×2×2 k-mesh, spin-polarised, light settings): 16 min on 32 vCPUs (AMD EPYC).", "r²SCAN+U search for the lowest filling of the orbitals (80 atoms, 4 k-points, spin-polarised, light settings): 53 s on one H100 GPU.", "r²SCAN+U search for the lowest filling of the orbitals (80 atoms, 4 k-points, spin-polarised, light settings): 5.7 min on 4 vCPUs (Intel Xeon Platinum 8488C).", "r²SCAN+U relaxation, 6 runs (80 atoms, spin-polarised): from 1.8 min to 5.0 min (both of those: 36 k-points, 2 steps) on 16 vCPUs, summing to 23 min.", "r²SCAN+U single point, 49 runs (light settings): from 20 s (80 atoms, 2×2×2 k-mesh) to 3.9 min (160 atoms, 4 k-points, spin-polarised) on 16 vCPUs, summing to 64 min.", "r²SCAN+U single point with band energies, 2 runs (80 atoms, 36 k-points, spin-polarised): 2.2 min (bands at 15 k-points) and 3.9 min (bands at 77 k-points) on 16 vCPUs (AMD EPYC).", "r²SCAN+U single point with band energies (80 atoms, 36 k-points, bands at 44 k-points, spin-polarised): 9 s on one H100 GPU.", "Together these used 39 vCPU-hours and 61 s of an H100."]}}